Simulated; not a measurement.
{"formula": "Ag2MnTeO6", "space_group": "R3", "property": "lattice thermal conductivity", "of": {"temperature_K": 300}, "method": {"name": "the phonons' Boltzmann equation with three-phonon, four-phonon and isotope scattering but none by spins, and wave-like tunnelling between branches, on forces from r²SCAN+U", "program": "The DFT code, phono3py 4.13 and FourPhonon 1.3, with our own scripts for the force constants and the isotopes' scattering", "known_error": "In our test of r²SCAN near 300 K on 44 crystals that are bonded in three dimensions, it lay typically 13% above single crystals' measured values and 50% above polycrystals', and one in ten was off by a factor of 2. None of those was a metal or a magnet, or held hydrogen. Our tests used an earlier version of our scripts."}, "notes": ["The crystal is taken as perfectly ordered, and any mixing of its elements on one kind of site, as in a solid solution, would usually lower the conductivity, and greatly if their masses differ widely.", "The conductivity is a mean over directions, for the perfect lattice as it is at 0 K, whether or not that survives to this temperature.", "The force constants were fitted to the forces in 142 randomly displaced supercells, with Born charges found by perturbation theory with PBEsol+U, on the crystal as relaxed in that, with a U of 3.9 eV on Mn.", "The forces are those of the ferromagnetic state that was calculated, at 0 K. Heat that the spins carry is left out, and so is their scattering of phonons. That scattering would lower the lattice's part, above all where the spins are disordered. In our test at 300 K, MnF₂, MnO and MnTe, and NiO and Fe₂O₃ with a U, came out at 0.7 to 1.4 times their measured conductivities, but Cr₂O₃ at 3.4 times.", "The strongest bonds set the cubic forces' share, which says little of a loosely held atom.", "The carriers' medians are weighted by the heat that each mode carries, and that of the free path needn't be the product of the other two. These medians follow whichever modes still carry the heat, so more scattering can raise them.", "The carriers' speed along a direction is only its part that way, and the figures that name no direction are of the mean.", "Branches are counted from the lowest at each wavevector.", "The phonons' mesh has 1,089 wavevectors, and a listed mode's share of the heat is that of all its equivalent wavevectors together. The modes nearest Γ also stand for the longer waves that the mesh misses, so their shares, and those of the lowest frequencies, depend on the mesh.", "Tunnelling between branches is in the conductivity, and is left out of the shares of the heat and of the medians.", "An element's sites are numbered in the order in which the structure lists them.", "The heat capacity and the diffusivity too are the vibrations' alone.", "Wavevectors q are in the reciprocal axes of the conventional cell.", "The values leave out spin–orbit coupling.", "The remaining notes are on the crystal's structure and ground state.", "In our tests on oxides, the gap in r²SCAN with a U missed measured ones by 0.5 eV on average, and was about as often too wide as too narrow.", "r²SCAN+U can choose the wrong magnetic order, or give one to a crystal that really has none."], "caution": "Some of these results are doubtful; see the notes after them.", "structure": {"cell": {"a": 5.124, "c": 16.826}, "sites": [["Ag", "3a", 0, 0, 0], ["Ag", "3a", 0, 0, 0.2869], ["Mn", "3a", 0, 0, 0.4794], ["Te", "3a", 0, 0, 0.8074], ["O", "9b", 0.008, 0.3844, 0.0794], ["O", "9b", 0.0498, 0.7148, 0.5409]], "relaxed_in": "r²SCAN+U (U = 1.7 eV on Mn)", "starting_structure": "a calculated one, made by putting other elements into a structure from the Materials Project or the Crystallography Open Database and relaxing it with the learned potential PET-OMat"}, "values": {"conductivity_W_per_m_K": 2.2, "conductivity_by_axis_W_per_m_K": {"a": 2.7, "b": 2.7, "c": 1.0}, "isotopically_pure_conductivity_W_per_m_K": 2.2, "conductivity_in_100_nm_grains_W_per_m_K": 1.9, "conductivity_by_axis_within_one_100_nm_grain_W_per_m_K": {"a": 2.4, "b": 2.4, "c": 0.83}, "frequency_below_which_heat_is_carried_in_100_nm_grains_cm-1": {"50%": 112, "90%": 323}, "percent_of_heat_by_the_lowest_three_branches_in_100_nm_grains": 42, "lattice_thermal_diffusivity_mm2_per_s": 0.86, "isochoric_heat_capacity_MJ_per_m3_K": 2.51, "heat_carriers": {"median_free_path_nm": null, "median_speed_km_per_s": 2.3, "median_lifetime_ps": null, "percent_of_heat_capacity_that_carries_half_the_heat": null}, "heat_carriers_along_the_best_direction": {"median_speed_km_per_s": 1.8, "median_lifetime_ps": null, "percent_of_heat_capacity_that_carries_half_the_heat": null}, "heat_carriers_along_the_worst_direction": {"median_speed_km_per_s": 2.4, "median_lifetime_ps": null, "percent_of_heat_capacity_that_carries_half_the_heat": null}, "frequency_below_which_heat_is_carried_cm-1": {"50%": 82, "90%": 321}, "percent_of_heat_by_frequency_cm-1": {"0 to 50": 40, "50 to 100": 12, "100 to 150": 11, "150 to 200": 13, "200 to 250": 4, "250 to 300": 5, "300 to 350": 10, "350 to 400": 1, "over 400": 5}, "percent_of_heat_by_branch": {"1": 12, "2": 21, "3": 16, "4": 2, "5": 1, "6": 0, "7 to 30": 48}, "modes_that_carry_the_most_heat": [{"branch": 2, "at": "q = (1/11, 0, 0)", "equivalent_wavevectors": 6, "frequency_cm-1": 19, "speed_km_per_s": 2.7, "lifetime_ps": null, "percent_of_heat": null}, {"branch": 3, "at": "q = (1/11, 0, 0)", "equivalent_wavevectors": 6, "frequency_cm-1": 38, "speed_km_per_s": 5.1, "lifetime_ps": null, "percent_of_heat": null}, {"branch": 3, "at": "q = (0, 0, 1/3)", "equivalent_wavevectors": 2, "frequency_cm-1": 30, "speed_km_per_s": 4.5, "lifetime_ps": null, "percent_of_heat": null}, {"branch": 3, "at": "q = (1/11, 0, 1/3)", "equivalent_wavevectors": 6, "frequency_cm-1": 43, "speed_km_per_s": 4.7, "lifetime_ps": null, "percent_of_heat": null}, {"branch": 2, "at": "q = (1/11, 0, 1/3)", "equivalent_wavevectors": 6, "frequency_cm-1": 25, "speed_km_per_s": 3.0, "lifetime_ps": null, "percent_of_heat": null}, {"branch": 2, "at": "q = (0, 1/11, 1/3)", "equivalent_wavevectors": 6, "frequency_cm-1": 26, "speed_km_per_s": 2.7, "lifetime_ps": null, "percent_of_heat": null}, {"branch": 3, "at": "q = (0, 1/11, 1/3)", "equivalent_wavevectors": 6, "frequency_cm-1": 40, "speed_km_per_s": 4.2, "lifetime_ps": null, "percent_of_heat": null}, {"branch": 1, "at": "q = (0, 1/11, 1/3)", "equivalent_wavevectors": 6, "frequency_cm-1": 22, "speed_km_per_s": 2.8, "lifetime_ps": null, "percent_of_heat": null}], "heat_capacity_weighted_anharmonic_linewidth_percent_of_frequency": 3.0, "cubic_forces_at_classical_thermal_displacements_percent_of_harmonic": 15, "four_phonon_percent_of_heat_carrying_phonons_scattering": 15, "tunnelling_percent_of_conductivity": 11}, "ground_state": {"method": "r²SCAN+U", "program": "dft", "energy_above_hull_meV_per_atom": 0, "magnetic_order": "ferromagnetic"}, "notes_on_the_results": {"notes": ["The isotopes' scattering is by Tamura's formula, with each atom's density of modes from our own sum over 33,333 wavevectors, in place of phono3py's widths.", "The mean conductivity may not be converged, since in the relaxation-time approximation it changes by 11% between a coarser mesh of phonons and this one.", "The conductivity along c may not be converged, since the mesh of phonons has no more wavevectors along c than the coarser one that checks it.", "In a piezoelectric crystal single modes' lifetimes are sensitive to the dynamical quadrupoles, which are left out. So the listed modes have no lifetimes or shares of the heat, and only the speed is given for the carriers.", "The conductivity would be 19% higher without four-phonon scattering, and 2% lower in the relaxation-time approximation.", "Our own correction for the longest sound waves, which phono3py's mesh samples poorly, gives 8% of the conductivity.", "The grains' walls are taken to scatter every phonon. The conductivity in grains includes 0.25 W/(m K) of tunnelling, which was calculated again with the walls' scattering added to the modes' widths. The values by axis within one grain include tunnelling.", "Tunnelling isn't calculated again for the mean values without four-phonon scattering and with one isotope of each element, but is held at 0.24 W/(m K).", "By the fitted force constants, the lowest optical mode at Γ is 86 cm⁻¹, moving the atoms mostly perpendicular to c, with 99% of its kinetic energy on Ag (52% on Ag2 and 47% on Ag1); and the lowest mode of the waves that double the cell, at q = (0, 0, 3/2), is 12 cm⁻¹, moving the atoms mostly perpendicular to c, with 35% of its kinetic energy on Te, 26% on O (13% on O2 and 13% on O1), 25% on Ag (16% on Ag1) and 15% on Mn. Under 40 cm⁻¹ the fit can be off by tens of cm⁻¹, and can hide a weak instability. A mode can be low because its atoms are heavy, so these shares needn't show which atom is held most loosely.", "In its harmonic spectrum, by frozen waves, a mode at Γ or on the zone's boundary is too soft, beside the calculation's noise, to be sure of its frequency or that it's real."]}, "run_times": {"this_property": ["Drawing of randomly displaced supercells: 2 s on 4 vCPUs (AMD EPYC).", "r²SCAN+U single point, 132 runs (spin-polarised): from 13 s (30 atoms, 16 k-points) to 77 s (50 atoms, 40 k-points) on 16 vCPUs (AMD EPYC), summing to 49 min.", "r²SCAN+U single point, 14 runs (30 atoms, 12 k-points, spin-polarised): 27 to 35 s each on 4 vCPUs (AMD EPYC), summing to 7.2 min.", "PBEsol+U single point, 3 runs (10 atoms, spin-polarised): from 9 s (81 k-points) to 29 s (400 k-points) on 4 vCPUs (AMD EPYC), summing to 59 s.", "PBEsol+U relaxation (10 atoms, 196 k-points, spin-polarised, 6 steps): 16 s on 16 vCPUs (AMD EPYC).", "PBEsol+U single point with band energies (10 atoms, 320 k-points, bands at 175 k-points, spin-polarised): 24 s on 16 vCPUs (AMD EPYC).", "PBEsol+U single point with band energies (10 atoms, 320 k-points, bands at 32 k-points, spin-polarised): 26 s on 4 vCPUs (AMD EPYC).", "PBEsol+U DFPT permittivity and Born charges with their ground state (10 atoms, 196 k-points, further k-points of its own for the field's response, spin-polarised): 41 s on 16 vCPUs (AMD EPYC).", "phono3py and FourPhonon, phonon Boltzmann transport with three-phonon scattering and randomly sampled four-phonon processes, after a fit of force constants to given forces (10 atoms, 1,089 three-phonon q-points): 7.6 min on 16 vCPUs (AMD EPYC).", "Together these used 16 vCPU-hours."]}}